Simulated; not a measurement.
{"formula": "CsAgBr2", "space_group": "Cmcm", "property": "dielectric response", "method": {"name": "r²SCAN perturbation theory for the field, and r²SCAN+rVV10 finite displacements for the vibrations, at 0 K", "program": "dft", "known_error": "In our tests against measurements, in r²SCAN, electronic permittivities under 5, in transition metals' compounds, were typically 10% off (4 crystals), and static ones under 20 were 4% off (85, mostly measured at room temperature)."}, "notes": ["The indices and the reflectance, at normal incidence, hold well below the gap and above the vibrations, and the polarisability is by Clausius and Mossotti's relation. A single permittivity is a mean over directions, and the single index and the reflectance follow from the mean electronic permittivity. The principal indices are listed lowest first, and the birefringence is their spread.", "Tensors have x along a and y in the plane of a and b, and a Born tensor is that of the atom at its site's listed position, with a row for each direction of the field. An element's sites are numbered in the structure's order.", "The listed frequencies are harmonic, at Γ and transverse, with each degenerate set given once. Stability away from Γ wasn't calculated.", "The remaining notes are on the crystal's structure and ground state.", "r²SCAN+rVV10 puts Cu's and Ag's filled d levels too high, so such a compound's gap is typically 1 to 2 eV too narrow, and can close."], "structure": {"cell": {"a": 4.55, "b": 19.897, "c": 5.836}, "sites": [["Cs", "4c", 0, 0.0842, 0.25], ["Ag", "4c", 0, 0.2999, 0.25], ["Br", "4c", 0, 0.4324, 0.25], ["Br", "4c", 0, 0.7239, 0.25]], "relaxed_in": "r²SCAN+rVV10", "starting_structure": "a measured one from the Crystallography Open Database"}, "values": {"static_permittivity": 7.71, "electronic_permittivity": 3.48, "ionic_permittivity": 4.23, "refractive_index": 1.87, "principal_refractive_indices": [1.85, 1.857, 1.888], "birefringence": 0.038, "reflectance_below_the_gap": 0.091, "electronic_polarisability_Å3_per_formula_unit": 14.3, "static_permittivity_tensor": [[6.89, 0, 0], [0, 6.16, 0], [0, 0, 10.1]], "electronic_permittivity_tensor": [[3.42, 0, 0], [0, 3.45, 0], [0, 0, 3.56]], "born_charges_e": [{"site": "Cs", "mean": 1.34, "tensor": [[1.35, 0, 0], [0, 1.39, 0], [0, 0, 1.29]]}, {"site": "Ag", "mean": 1.24, "tensor": [[1.2, 0, 0], [0, 1.17, 0], [0, 0, 1.34]]}, {"site": "Br1", "mean": -1.25, "tensor": [[-1.07, 0, 0], [0, -1.51, 0], [0, 0, -1.16]]}, {"site": "Br2", "mean": -1.33, "tensor": [[-1.49, 0, 0], [0, -1.04, 0], [0, 0, -1.47]]}], "infrared_active_frequencies_cm-1": [25, 36, 63, 65, 70, 81, 112, 116, 142], "permittivity_that_each_adds": [0.0, 0.12, 0.53, 2.15, 0.65, 0.01, 0.14, 0.39, 0.24], "other_optical_frequencies_cm-1": [35, 38, 38, 39, 46, 60, 70, 84, 102, 126, 137, 156], "highest_polar_longitudinal_frequency_cm-1": 159}, "ground_state": {"method": "r²SCAN+rVV10", "program": "dft", "energy_above_hull_meV_per_atom": 0, "magnetic_order": "none"}, "notes_on_the_results": {"notes": ["Of the 4.23 that the ions add to the mean permittivity, 2.15 comes from the vibration at 65 cm⁻¹ (kinetic energy 61% Br, 25% Ag and 15% Cs), 0.65 from that at 70 cm⁻¹ (50% Br and 49% Cs) and 0.53 from that at 63 cm⁻¹ (66% Cs, 18% Ag and 16% Br). The lowest vibration that adds 0.1 or more is at 36 cm⁻¹ (41% Br, 41% Ag and 17% Cs), and adds 0.12. The polar vibrations' mean frequency, weighted by what each adds and taken over inverse squares, is 68 cm⁻¹.", "The lowest optical vibration's kinetic energy is 40% Ag, 33% Cs and 27% Br, and the highest one's 65% Br and 35% Ag.", "The structure's symmetry forbids piezoelectricity."]}, "run_times": {"this_property": ["r²SCAN+rVV10 finite-difference Γ-point phonons with their ground state (8 atoms, 60 k-points): 31 s on 16 vCPUs (AMD EPYC).", "r²SCAN DFPT permittivity and Born charges with their ground state (8 atoms, 60 k-points, further k-points of its own for the field's response): 14 s on 16 vCPUs (AMD EPYC).", "Together these used 12 vCPU-minutes."]}}